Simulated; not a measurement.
{"formula": "SrGeO3", "space_group": "Pm-3m", "property": "the elastic constants, and the bulk, shear and Young's moduli", "method": {"name": "small strains, starting from the crystal as relaxed in optB86b-vdW", "program": "VASP 6.6.1", "run_in": "optB86b-vdW", "as_run": ["VASP strained the relaxed crystal, in optB86b-vdW."], "in_general": "The cell is strained slightly along each independent direction, its atoms are relaxed, and the elastic constants are read from the stresses, in the ground state's own method and magnetic order. The moduli are Hill's means for a dense polycrystal at 0 K. They say how a perfect crystal gives at first, and nothing of when it yields or breaks. Our DFT code, VASP or ABINIT gives the forces and stresses, and our own scripts fit the constants to them. Outside our DFT code they also relax the atoms, and they correct VASP's stress for its cutoff."}, "notes": ["VASP strained the relaxed crystal, in optB86b-vdW."], "values": {"bulk_modulus_in_GPa": 174, "shear_modulus_in_GPa": 126, "Young's_modulus_in_GPa": 304}, "structure": {"cell": {"a": 3.823}, "sites": [["Sr", "1a", 0, 0, 0], ["Ge", "1b", 0.5, 0.5, 0.5], ["O", "3c", 0, 0.5, 0.5]], "relaxed_in": "optB86b-vdW", "starting_structure": "a measured one from the Crystallography Open Database"}, "notes_on_the_results": {"notes": ["Elastic constants in GPa (atoms relaxed under strains of about 2%): C₁₁ = 305, C₁₂ = 108, C₄₄ = 148.", "A polycrystal, by Hill's mean: bulk modulus 174 GPa, shear modulus 126 GPa, Young's modulus 304 GPa, Poisson's ratio 0.21."]}, "run_times": {"this_calculation": ["The learned potential PET-OMat, finite-difference Hessian to precondition DFT's relaxation, 2 runs (5 atoms): 1 s each on 4 vCPUs (AMD EPYC).", "VASP, optB86b-vdW relaxation in a fixed cell for the elastic constants, 2 runs (5 atoms, 18×18×18 k-mesh, 1 step): 3.0 to 3.6 min each on 16 vCPUs.", "Together these used 1.8 vCPU-hours."]}}